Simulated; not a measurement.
{"series": "Ni(CO)* → Ni* + CO* on δ-Ni₂Si(100)", "what_changes": "the layer that covers the face", "about": "These values are gathered from the members' own records, and the series may have further members that aren't given here. A pair of members is compared in the methods that have both. The methods disagree on it if two put it in opposite orders, each by more than any stated margin, and it's otherwise too close to tell if one is within that margin. Signs are counted likewise. A percentage is null where the mean size is within the margin. Agreement between methods doesn't show that they're right.", "quantities": [{"quantity": "the top above the reactants, in eV", "methods_and_checks": ["Plane-wave PAW DFT. rev-vdW-DF2 made the structures and vibrations, from starts that learned potentials proposed, and r²SCAN+rVV10, optB88-vdW and RPBE are single points on those structures. optB88-vdW is close kin to rev-vdW-DF2, so their agreement shows little. RPBE has no dispersion, so it binds large fragments too weakly, to the slab and to each other. A star marks what is adsorbed. Energies are electronic, with no zero-point energy unless they say so. PET-MAD ran with D3 dispersion. A covered cell keeps its whole layer, and no barrier to getting through that is counted. Against 15 barriers of small molecules on Ru, Rh, Ir and NiAl, derived from measurements (three are those of functionals that match molecular beams, one of them RPBE), the mean absolute error was 0.41 eV (46% of the mean size) in rev-vdW-DF2, 0.50 (55%) in r²SCAN+rVV10, 0.35 (39%) in optB88-vdW and 0.16 (18%) in RPBE. On average rev-vdW-DF2 put the 7 from the gas 0.56 eV (77%) too low, the 5 splittings on the surface 0.29 eV (31%) too low and the 3 recombinations 0.28 eV (22%) too high. In rev-vdW-DF2, 29 differences between them of over 0.2 eV (0.87 on average) were 58% off, and 86% had the right sign. So rev-vdW-DF2 missed our pass mark (0.2 eV and 25%, with differences under 50% off and 85% right in sign). RPBE met it. Trends between faces are barely tested. No measured case had a halogen, a precursor or a large ligand, or was on Mo or a silicide. That check is of clean faces. Among spectators only two values were checked, water's binding among O on Ru and CO's barrier to burning among O on Rh (with 0.44 of a layer, against the measured 0.5), and the mean absolute error was 0.18 eV (20% of the mean size) in rev-vdW-DF2, 0.33 (37%) in r²SCAN+rVV10, 0.18 (21%) in optB88-vdW and 0.27 (30%) in RPBE. These are too few for a pass."], "members": [{"member": "none", "rev-vdW-DF2": 0.47, "r²SCAN+rVV10": 0.45, "optB88-vdW": 0.52, "RPBE": 0.52}, {"member": "CO*, 6 in the cell, or 5.7 a nm²", "note": "On the lowest proposed path DFT found no saddle, and its products relaxed straight back to the reactants. The path may rise further, so the barrier is a lower bound for it. Its own record lists doubts.", "rev-vdW-DF2": 0.86, "r²SCAN+rVV10": 0.98, "optB88-vdW": 0.82, "RPBE": 0.9}, {"member": "Si*, 16 in the cell, or 15.3 a nm²", "note": "Its own record lists doubts.", "rev-vdW-DF2": 0.88, "r²SCAN+rVV10": 0.96, "optB88-vdW": 1.02, "RPBE": 1.05}], "agreement": {"margin": 0.05, "all methods but RPBE": {"on_each_member's_sign": {"agree": 3, "disagree": 0}, "on_each_pair's_order": {"agree": 2, "disagree": 0, "too_close_to_tell": 1}}, "all methods": {"on_each_member's_sign": {"agree": 3, "disagree": 0}, "on_each_pair's_order": {"agree": 2, "disagree": 0, "too_close_to_tell": 1}}, "r²SCAN+rVV10 against rev-vdW-DF2": {"on_each_member's_sign": {"agree": 3, "disagree": 0}, "on_each_pair's_order": {"agree": 2, "disagree": 0, "too_close_to_tell": 1}, "mean_difference": 0.06, "mean_absolute_difference_as_percent_of_the_mean_size": 10.0, "mean_absolute_difference_in_changes_between_members_as_percent_of_their_mean_size": 34.1}, "optB88-vdW against rev-vdW-DF2": {"on_each_member's_sign": {"agree": 3, "disagree": 0}, "on_each_pair's_order": {"agree": 2, "disagree": 0, "too_close_to_tell": 1}, "mean_difference": 0.05, "mean_absolute_difference_as_percent_of_the_mean_size": 10.4, "mean_absolute_difference_in_changes_between_members_as_percent_of_their_mean_size": 43.9}, "RPBE against rev-vdW-DF2": {"on_each_member's_sign": {"agree": 3, "disagree": 0}, "on_each_pair's_order": {"agree": 2, "disagree": 0, "too_close_to_tell": 1}, "mean_difference": 0.0867, "mean_absolute_difference_as_percent_of_the_mean_size": 11.8, "mean_absolute_difference_in_changes_between_members_as_percent_of_their_mean_size": 31.7}}}]}